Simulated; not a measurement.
{"series": "A molecule breaks one of a surface atom's bonds (the proton's relay: none; the surface: Si(110), with one H on each top Si atom; the site: 1; the bond: to *SiH (a chain bond); the atom's end groups: (OH); the atom's bonds to the solid: 3)", "what_changes": "the etchant", "about": "These values are gathered from the members' own records, and the series may have further members that aren't given here. A pair of members is compared in the methods that have both. The methods disagree on it if two put it in opposite orders, each by more than any stated margin, and it's otherwise too close to tell if one is within that margin. Signs are counted likewise. A percentage is null where the mean size is within the margin. Agreement between methods doesn't show that they're right.", "quantities": [{"quantity": "the barrier from the lowest earlier minimum on the surface to the saddle, in eV", "methods_and_checks": [{"for": ["HF", "H₂O"], "about": "Plane-wave PAW DFT on slabs in VASP 6.6.1, with no zero-point terms. A learned potential proposed the structures, r²SCAN+rVV10 converged them, and any other method is a single point on those. Where 17 saddles from the same search were set against experiments, mostly for small molecules on silicon and metals, r²SCAN+rVV10's energy from the gas was off by 0.38 eV on average (70% of their mean size), and too low in 16. Against seven measured activation energies of eliminations from silanes, halodisilanes and germanes in the gas, r²SCAN+rVV10 with zero-point terms was off by 0.18 eV on average (8%), and missed our mark on the changes between like reactions (0.28 eV off, or about 100% of their mean size). On those molecules ωB97M-V (7%) and CCSD(T) (5%) met our marks. The highest step of one atom's removal didn't predict the measured activation energies of eight whole etches of Si and SiO₂, and missed our mark. Three of those, all by halogens or their atoms, had a stage for which no path to a stable product was found, and the other five were off by 0.8 eV on average (about 80%). These checks, and any counts of repeated searches, are from calculations in our DFT code, another code. The quickest 26 of 28 steps that were searched afresh in both codes had the same sort of outcome, though in one a search found only a part of the path. Their r²SCAN+rVV10 barriers and other energies differed by a mean 0.018 eV (under 2%), and by at most 0.05 eV but for two reaction energies (0.13 and 0.28 eV), whose searches probably found different products. The other 2 weren't compared. RPBE has no dispersion term, so can put a state that dispersion binds, as it does a large adsorbed molecule, far too high. The methods' agreement is therefore also counted without it. A value “on a cluster” is a hybrid's on the slab, corrected to the named method on a cluster that is cut from it, and so isn't independent of that hybrid's."}, {"for": ["H₂O₂"], "about": "Plane-wave PAW DFT on slabs in VASP 6.6.1, with no zero-point terms. A learned potential proposed the structures, r²SCAN+rVV10 converged them, and any other method is a single point on those. Where 17 saddles from the same search were set against experiments, mostly for small molecules on silicon and metals, r²SCAN+rVV10's energy from the gas was off by 0.38 eV on average (70% of their mean size), and too low in 16. Against seven measured activation energies of eliminations from silanes, halodisilanes and germanes in the gas, r²SCAN+rVV10 with zero-point terms was off by 0.18 eV on average (8%), and missed our mark on the changes between like reactions (0.28 eV off, or about 100% of their mean size). On those molecules ωB97M-V (7%) and CCSD(T) (5%) met our marks. The highest step of one atom's removal didn't predict the measured activation energies of eight whole etches of Si and SiO₂, and missed our mark. Three of those, all by halogens or their atoms, had a stage for which no path to a stable product was found, and the other five were off by 0.8 eV on average (about 80%). These checks, and any counts of repeated searches, are from calculations in our DFT code, another code. The quickest 26 of 28 steps that were searched afresh in both codes had the same sort of outcome, though in one a search found only a part of the path. Their r²SCAN+rVV10 barriers and other energies differed by a mean 0.018 eV (under 2%), and by at most 0.05 eV but for two reaction energies (0.13 and 0.28 eV), whose searches probably found different products. The other 2 weren't compared. RPBE has no dispersion term, so can put a state that dispersion binds, as it does a large adsorbed molecule, far too high. The methods' agreement is therefore also counted without it."}], "members": [{"member": "HF", "r²SCAN+rVV10": 1.84, "CCSD(T) on a cluster": 2.2, "HSE06-D3(BJ)": 2.05, "rev-vdW-DF2": 1.76, "RPBE": 1.93, "ωB97M-V on a cluster": 2.06}, {"member": "H₂O", "r²SCAN+rVV10": 2.14, "CCSD(T) on a cluster": 2.47, "HSE06-D3(BJ)": 2.33, "rev-vdW-DF2": 2.05, "RPBE": 2.3, "ωB97M-V on a cluster": 2.39}, {"member": "H₂O₂", "note": "No path was found. A search for the etchant's first reaction there has a record of its own."}], "agreement": {"margin": 0.03, "all methods but CCSD(T) on a cluster and RPBE and ωB97M-V on a cluster": {"on_each_member's_sign": {"agree": 2, "disagree": 0}, "on_each_pair's_order": {"agree": 1, "disagree": 0}}, "all methods": {"on_each_member's_sign": {"agree": 2, "disagree": 0}, "on_each_pair's_order": {"agree": 1, "disagree": 0}}, "HSE06-D3(BJ) against r²SCAN+rVV10": {"on_each_member's_sign": {"agree": 2, "disagree": 0}, "on_each_pair's_order": {"agree": 1, "disagree": 0}, "mean_difference": 0.2, "mean_absolute_difference_as_percent_of_the_mean_size": 10.1, "mean_absolute_difference_in_changes_between_members_as_percent_of_their_mean_size": 6.7}, "rev-vdW-DF2 against r²SCAN+rVV10": {"on_each_member's_sign": {"agree": 2, "disagree": 0}, "on_each_pair's_order": {"agree": 1, "disagree": 0}, "mean_difference": -0.085, "mean_absolute_difference_as_percent_of_the_mean_size": 4.3, "mean_absolute_difference_in_changes_between_members_as_percent_of_their_mean_size": 3.3}, "CCSD(T) on a cluster against r²SCAN+rVV10": {"on_each_member's_sign": {"agree": 2, "disagree": 0}, "on_each_pair's_order": {"agree": 1, "disagree": 0}, "mean_difference": 0.345, "mean_absolute_difference_as_percent_of_the_mean_size": 17.3, "mean_absolute_difference_in_changes_between_members_as_percent_of_their_mean_size": 10.0}, "RPBE against r²SCAN+rVV10": {"on_each_member's_sign": {"agree": 2, "disagree": 0}, "on_each_pair's_order": {"agree": 1, "disagree": 0}, "mean_difference": 0.125, "mean_absolute_difference_as_percent_of_the_mean_size": 6.3, "mean_absolute_difference_in_changes_between_members_as_percent_of_their_mean_size": 23.3}, "ωB97M-V on a cluster against r²SCAN+rVV10": {"on_each_member's_sign": {"agree": 2, "disagree": 0}, "on_each_pair's_order": {"agree": 1, "disagree": 0}, "mean_difference": 0.235, "mean_absolute_difference_as_percent_of_the_mean_size": 11.8, "mean_absolute_difference_in_changes_between_members_as_percent_of_their_mean_size": 10.0}}}, {"quantity": "the largest rise on the whole way from the reactants to the products, any desorption included, in eV", "methods_and_checks": [{"for": ["HF", "H₂O"], "about": "Plane-wave PAW DFT on slabs in VASP 6.6.1, with no zero-point terms. A learned potential proposed the structures, r²SCAN+rVV10 converged them, and any other method is a single point on those. Where 17 saddles from the same search were set against experiments, mostly for small molecules on silicon and metals, r²SCAN+rVV10's energy from the gas was off by 0.38 eV on average (70% of their mean size), and too low in 16. Against seven measured activation energies of eliminations from silanes, halodisilanes and germanes in the gas, r²SCAN+rVV10 with zero-point terms was off by 0.18 eV on average (8%), and missed our mark on the changes between like reactions (0.28 eV off, or about 100% of their mean size). On those molecules ωB97M-V (7%) and CCSD(T) (5%) met our marks. The highest step of one atom's removal didn't predict the measured activation energies of eight whole etches of Si and SiO₂, and missed our mark. Three of those, all by halogens or their atoms, had a stage for which no path to a stable product was found, and the other five were off by 0.8 eV on average (about 80%). These checks, and any counts of repeated searches, are from calculations in our DFT code, another code. The quickest 26 of 28 steps that were searched afresh in both codes had the same sort of outcome, though in one a search found only a part of the path. Their r²SCAN+rVV10 barriers and other energies differed by a mean 0.018 eV (under 2%), and by at most 0.05 eV but for two reaction energies (0.13 and 0.28 eV), whose searches probably found different products. The other 2 weren't compared. RPBE has no dispersion term, so can put a state that dispersion binds, as it does a large adsorbed molecule, far too high. The methods' agreement is therefore also counted without it. A value “on a cluster” is a hybrid's on the slab, corrected to the named method on a cluster that is cut from it, and so isn't independent of that hybrid's."}, {"for": ["H₂O₂"], "about": "Plane-wave PAW DFT on slabs in VASP 6.6.1, with no zero-point terms. A learned potential proposed the structures, r²SCAN+rVV10 converged them, and any other method is a single point on those. Where 17 saddles from the same search were set against experiments, mostly for small molecules on silicon and metals, r²SCAN+rVV10's energy from the gas was off by 0.38 eV on average (70% of their mean size), and too low in 16. Against seven measured activation energies of eliminations from silanes, halodisilanes and germanes in the gas, r²SCAN+rVV10 with zero-point terms was off by 0.18 eV on average (8%), and missed our mark on the changes between like reactions (0.28 eV off, or about 100% of their mean size). On those molecules ωB97M-V (7%) and CCSD(T) (5%) met our marks. The highest step of one atom's removal didn't predict the measured activation energies of eight whole etches of Si and SiO₂, and missed our mark. Three of those, all by halogens or their atoms, had a stage for which no path to a stable product was found, and the other five were off by 0.8 eV on average (about 80%). These checks, and any counts of repeated searches, are from calculations in our DFT code, another code. The quickest 26 of 28 steps that were searched afresh in both codes had the same sort of outcome, though in one a search found only a part of the path. Their r²SCAN+rVV10 barriers and other energies differed by a mean 0.018 eV (under 2%), and by at most 0.05 eV but for two reaction energies (0.13 and 0.28 eV), whose searches probably found different products. The other 2 weren't compared. RPBE has no dispersion term, so can put a state that dispersion binds, as it does a large adsorbed molecule, far too high. The methods' agreement is therefore also counted without it."}], "members": [{"member": "HF", "r²SCAN+rVV10": 1.84, "CCSD(T) on a cluster": 2.2, "HSE06-D3(BJ)": 2.05, "rev-vdW-DF2": 1.76, "RPBE": 1.93, "ωB97M-V on a cluster": 2.06}, {"member": "H₂O", "r²SCAN+rVV10": 2.14, "CCSD(T) on a cluster": 2.47, "HSE06-D3(BJ)": 2.33, "rev-vdW-DF2": 2.05, "RPBE": 2.3, "ωB97M-V on a cluster": 2.39}, {"member": "H₂O₂", "note": "No path was found. A search for the etchant's first reaction there has a record of its own."}], "agreement": {"margin": 0.03, "all methods but CCSD(T) on a cluster and RPBE and ωB97M-V on a cluster": {"on_each_member's_sign": {"agree": 2, "disagree": 0}, "on_each_pair's_order": {"agree": 1, "disagree": 0}}, "all methods": {"on_each_member's_sign": {"agree": 2, "disagree": 0}, "on_each_pair's_order": {"agree": 1, "disagree": 0}}, "HSE06-D3(BJ) against r²SCAN+rVV10": {"on_each_member's_sign": {"agree": 2, "disagree": 0}, "on_each_pair's_order": {"agree": 1, "disagree": 0}, "mean_difference": 0.2, "mean_absolute_difference_as_percent_of_the_mean_size": 10.1, "mean_absolute_difference_in_changes_between_members_as_percent_of_their_mean_size": 6.7}, "rev-vdW-DF2 against r²SCAN+rVV10": {"on_each_member's_sign": {"agree": 2, "disagree": 0}, "on_each_pair's_order": {"agree": 1, "disagree": 0}, "mean_difference": -0.085, "mean_absolute_difference_as_percent_of_the_mean_size": 4.3, "mean_absolute_difference_in_changes_between_members_as_percent_of_their_mean_size": 3.3}, "CCSD(T) on a cluster against r²SCAN+rVV10": {"on_each_member's_sign": {"agree": 2, "disagree": 0}, "on_each_pair's_order": {"agree": 1, "disagree": 0}, "mean_difference": 0.345, "mean_absolute_difference_as_percent_of_the_mean_size": 17.3, "mean_absolute_difference_in_changes_between_members_as_percent_of_their_mean_size": 10.0}, "RPBE against r²SCAN+rVV10": {"on_each_member's_sign": {"agree": 2, "disagree": 0}, "on_each_pair's_order": {"agree": 1, "disagree": 0}, "mean_difference": 0.125, "mean_absolute_difference_as_percent_of_the_mean_size": 6.3, "mean_absolute_difference_in_changes_between_members_as_percent_of_their_mean_size": 23.3}, "ωB97M-V on a cluster against r²SCAN+rVV10": {"on_each_member's_sign": {"agree": 2, "disagree": 0}, "on_each_pair's_order": {"agree": 1, "disagree": 0}, "mean_difference": 0.235, "mean_absolute_difference_as_percent_of_the_mean_size": 11.8, "mean_absolute_difference_in_changes_between_members_as_percent_of_their_mean_size": 10.0}}}, {"quantity": "the saddle's energy from the gas, in eV", "methods_and_checks": [{"for": ["HF", "H₂O"], "about": "Plane-wave PAW DFT on slabs in VASP 6.6.1, with no zero-point terms. A learned potential proposed the structures, r²SCAN+rVV10 converged them, and any other method is a single point on those. Where 17 saddles from the same search were set against experiments, mostly for small molecules on silicon and metals, r²SCAN+rVV10's energy from the gas was off by 0.38 eV on average (70% of their mean size), and too low in 16. Against seven measured activation energies of eliminations from silanes, halodisilanes and germanes in the gas, r²SCAN+rVV10 with zero-point terms was off by 0.18 eV on average (8%), and missed our mark on the changes between like reactions (0.28 eV off, or about 100% of their mean size). On those molecules ωB97M-V (7%) and CCSD(T) (5%) met our marks. The highest step of one atom's removal didn't predict the measured activation energies of eight whole etches of Si and SiO₂, and missed our mark. Three of those, all by halogens or their atoms, had a stage for which no path to a stable product was found, and the other five were off by 0.8 eV on average (about 80%). These checks, and any counts of repeated searches, are from calculations in our DFT code, another code. The quickest 26 of 28 steps that were searched afresh in both codes had the same sort of outcome, though in one a search found only a part of the path. Their r²SCAN+rVV10 barriers and other energies differed by a mean 0.018 eV (under 2%), and by at most 0.05 eV but for two reaction energies (0.13 and 0.28 eV), whose searches probably found different products. The other 2 weren't compared. RPBE has no dispersion term, so can put a state that dispersion binds, as it does a large adsorbed molecule, far too high. The methods' agreement is therefore also counted without it. A value “on a cluster” is a hybrid's on the slab, corrected to the named method on a cluster that is cut from it, and so isn't independent of that hybrid's."}, {"for": ["H₂O₂"], "about": "Plane-wave PAW DFT on slabs in VASP 6.6.1, with no zero-point terms. A learned potential proposed the structures, r²SCAN+rVV10 converged them, and any other method is a single point on those. Where 17 saddles from the same search were set against experiments, mostly for small molecules on silicon and metals, r²SCAN+rVV10's energy from the gas was off by 0.38 eV on average (70% of their mean size), and too low in 16. Against seven measured activation energies of eliminations from silanes, halodisilanes and germanes in the gas, r²SCAN+rVV10 with zero-point terms was off by 0.18 eV on average (8%), and missed our mark on the changes between like reactions (0.28 eV off, or about 100% of their mean size). On those molecules ωB97M-V (7%) and CCSD(T) (5%) met our marks. The highest step of one atom's removal didn't predict the measured activation energies of eight whole etches of Si and SiO₂, and missed our mark. Three of those, all by halogens or their atoms, had a stage for which no path to a stable product was found, and the other five were off by 0.8 eV on average (about 80%). These checks, and any counts of repeated searches, are from calculations in our DFT code, another code. The quickest 26 of 28 steps that were searched afresh in both codes had the same sort of outcome, though in one a search found only a part of the path. Their r²SCAN+rVV10 barriers and other energies differed by a mean 0.018 eV (under 2%), and by at most 0.05 eV but for two reaction energies (0.13 and 0.28 eV), whose searches probably found different products. The other 2 weren't compared. RPBE has no dispersion term, so can put a state that dispersion binds, as it does a large adsorbed molecule, far too high. The methods' agreement is therefore also counted without it."}], "members": [{"member": "HF", "r²SCAN+rVV10": 1.39, "CCSD(T) on a cluster": 1.81, "HSE06-D3(BJ)": 1.63, "rev-vdW-DF2": 1.33, "RPBE": 1.71, "ωB97M-V on a cluster": 1.64}, {"member": "H₂O", "r²SCAN+rVV10": 1.76, "CCSD(T) on a cluster": 2.16, "HSE06-D3(BJ)": 1.98, "rev-vdW-DF2": 1.71, "RPBE": 2.19, "ωB97M-V on a cluster": 2.06}, {"member": "H₂O₂", "note": "No path was found. A search for the etchant's first reaction there has a record of its own."}], "agreement": {"margin": 0.03, "all methods but CCSD(T) on a cluster and RPBE and ωB97M-V on a cluster": {"on_each_member's_sign": {"agree": 2, "disagree": 0}, "on_each_pair's_order": {"agree": 1, "disagree": 0}}, "all methods": {"on_each_member's_sign": {"agree": 2, "disagree": 0}, "on_each_pair's_order": {"agree": 1, "disagree": 0}}, "HSE06-D3(BJ) against r²SCAN+rVV10": {"on_each_member's_sign": {"agree": 2, "disagree": 0}, "on_each_pair's_order": {"agree": 1, "disagree": 0}, "mean_difference": 0.23, "mean_absolute_difference_as_percent_of_the_mean_size": 14.6, "mean_absolute_difference_in_changes_between_members_as_percent_of_their_mean_size": 5.4}, "rev-vdW-DF2 against r²SCAN+rVV10": {"on_each_member's_sign": {"agree": 2, "disagree": 0}, "on_each_pair's_order": {"agree": 1, "disagree": 0}, "mean_difference": -0.055, "mean_absolute_difference_as_percent_of_the_mean_size": 3.5, "mean_absolute_difference_in_changes_between_members_as_percent_of_their_mean_size": 2.7}, "CCSD(T) on a cluster against r²SCAN+rVV10": {"on_each_member's_sign": {"agree": 2, "disagree": 0}, "on_each_pair's_order": {"agree": 1, "disagree": 0}, "mean_difference": 0.41, "mean_absolute_difference_as_percent_of_the_mean_size": 26.0, "mean_absolute_difference_in_changes_between_members_as_percent_of_their_mean_size": 5.4}, "RPBE against r²SCAN+rVV10": {"on_each_member's_sign": {"agree": 2, "disagree": 0}, "on_each_pair's_order": {"agree": 1, "disagree": 0}, "mean_difference": 0.375, "mean_absolute_difference_as_percent_of_the_mean_size": 23.8, "mean_absolute_difference_in_changes_between_members_as_percent_of_their_mean_size": 29.7}, "ωB97M-V on a cluster against r²SCAN+rVV10": {"on_each_member's_sign": {"agree": 2, "disagree": 0}, "on_each_pair's_order": {"agree": 1, "disagree": 0}, "mean_difference": 0.275, "mean_absolute_difference_as_percent_of_the_mean_size": 17.5, "mean_absolute_difference_in_changes_between_members_as_percent_of_their_mean_size": 13.5}}}, {"quantity": "the adsorption energy, in eV", "methods_and_checks": ["Plane-wave PAW DFT on slabs in VASP 6.6.1, with no zero-point terms. A learned potential proposed the structures, r²SCAN+rVV10 converged them, and any other method is a single point on those. Where 17 saddles from the same search were set against experiments, mostly for small molecules on silicon and metals, r²SCAN+rVV10's energy from the gas was off by 0.38 eV on average (70% of their mean size), and too low in 16. Against seven measured activation energies of eliminations from silanes, halodisilanes and germanes in the gas, r²SCAN+rVV10 with zero-point terms was off by 0.18 eV on average (8%), and missed our mark on the changes between like reactions (0.28 eV off, or about 100% of their mean size). On those molecules ωB97M-V (7%) and CCSD(T) (5%) met our marks. The highest step of one atom's removal didn't predict the measured activation energies of eight whole etches of Si and SiO₂, and missed our mark. Three of those, all by halogens or their atoms, had a stage for which no path to a stable product was found, and the other five were off by 0.8 eV on average (about 80%). These checks, and any counts of repeated searches, are from calculations in our DFT code, another code. The quickest 26 of 28 steps that were searched afresh in both codes had the same sort of outcome, though in one a search found only a part of the path. Their r²SCAN+rVV10 barriers and other energies differed by a mean 0.018 eV (under 2%), and by at most 0.05 eV but for two reaction energies (0.13 and 0.28 eV), whose searches probably found different products. The other 2 weren't compared. RPBE has no dispersion term, so can put a state that dispersion binds, as it does a large adsorbed molecule, far too high. The methods' agreement is therefore also counted without it. A value “on a cluster” is a hybrid's on the slab, corrected to the named method on a cluster that is cut from it, and so isn't independent of that hybrid's."], "members": [{"member": "HF", "r²SCAN+rVV10": -0.45, "CCSD(T) on a cluster": -0.39, "HSE06-D3(BJ)": -0.43, "rev-vdW-DF2": -0.43, "RPBE": -0.22, "ωB97M-V on a cluster": -0.42}, {"member": "H₂O", "r²SCAN+rVV10": -0.37, "CCSD(T) on a cluster": -0.31, "HSE06-D3(BJ)": -0.34, "rev-vdW-DF2": -0.34, "RPBE": -0.12, "ωB97M-V on a cluster": -0.33}], "agreement": {"margin": 0.03, "all methods but CCSD(T) on a cluster and RPBE and ωB97M-V on a cluster": {"on_each_member's_sign": {"agree": 2, "disagree": 0}, "on_each_pair's_order": {"agree": 1, "disagree": 0}}, "all methods": {"on_each_member's_sign": {"agree": 2, "disagree": 0}, "on_each_pair's_order": {"agree": 1, "disagree": 0}}, "HSE06-D3(BJ) against r²SCAN+rVV10": {"on_each_member's_sign": {"agree": 2, "disagree": 0}, "on_each_pair's_order": {"agree": 1, "disagree": 0}, "mean_difference": 0.025, "mean_absolute_difference_as_percent_of_the_mean_size": 6.1, "mean_absolute_difference_in_changes_between_members_as_percent_of_their_mean_size": 12.5}, "rev-vdW-DF2 against r²SCAN+rVV10": {"on_each_member's_sign": {"agree": 2, "disagree": 0}, "on_each_pair's_order": {"agree": 1, "disagree": 0}, "mean_difference": 0.025, "mean_absolute_difference_as_percent_of_the_mean_size": 6.1, "mean_absolute_difference_in_changes_between_members_as_percent_of_their_mean_size": 12.5}, "CCSD(T) on a cluster against r²SCAN+rVV10": {"on_each_member's_sign": {"agree": 2, "disagree": 0}, "on_each_pair's_order": {"agree": 1, "disagree": 0}, "mean_difference": 0.06, "mean_absolute_difference_as_percent_of_the_mean_size": 14.6, "mean_absolute_difference_in_changes_between_members_as_percent_of_their_mean_size": 0.0}, "RPBE against r²SCAN+rVV10": {"on_each_member's_sign": {"agree": 2, "disagree": 0}, "on_each_pair's_order": {"agree": 1, "disagree": 0}, "mean_difference": 0.24, "mean_absolute_difference_as_percent_of_the_mean_size": 58.5, "mean_absolute_difference_in_changes_between_members_as_percent_of_their_mean_size": 25.0}, "ωB97M-V on a cluster against r²SCAN+rVV10": {"on_each_member's_sign": {"agree": 2, "disagree": 0}, "on_each_pair's_order": {"agree": 1, "disagree": 0}, "mean_difference": 0.035, "mean_absolute_difference_as_percent_of_the_mean_size": 8.5, "mean_absolute_difference_in_changes_between_members_as_percent_of_their_mean_size": 12.5}}}, {"quantity": "the reaction energy, in eV", "methods_and_checks": [{"for": ["HF", "H₂O"], "about": "Plane-wave PAW DFT on slabs in VASP 6.6.1, with no zero-point terms. A learned potential proposed the structures, r²SCAN+rVV10 converged them, and any other method is a single point on those. Where 17 saddles from the same search were set against experiments, mostly for small molecules on silicon and metals, r²SCAN+rVV10's energy from the gas was off by 0.38 eV on average (70% of their mean size), and too low in 16. Against seven measured activation energies of eliminations from silanes, halodisilanes and germanes in the gas, r²SCAN+rVV10 with zero-point terms was off by 0.18 eV on average (8%), and missed our mark on the changes between like reactions (0.28 eV off, or about 100% of their mean size). On those molecules ωB97M-V (7%) and CCSD(T) (5%) met our marks. The highest step of one atom's removal didn't predict the measured activation energies of eight whole etches of Si and SiO₂, and missed our mark. Three of those, all by halogens or their atoms, had a stage for which no path to a stable product was found, and the other five were off by 0.8 eV on average (about 80%). These checks, and any counts of repeated searches, are from calculations in our DFT code, another code. The quickest 26 of 28 steps that were searched afresh in both codes had the same sort of outcome, though in one a search found only a part of the path. Their r²SCAN+rVV10 barriers and other energies differed by a mean 0.018 eV (under 2%), and by at most 0.05 eV but for two reaction energies (0.13 and 0.28 eV), whose searches probably found different products. The other 2 weren't compared. RPBE has no dispersion term, so can put a state that dispersion binds, as it does a large adsorbed molecule, far too high. The methods' agreement is therefore also counted without it. A value “on a cluster” is a hybrid's on the slab, corrected to the named method on a cluster that is cut from it, and so isn't independent of that hybrid's."}, {"for": ["H₂O₂"], "about": "Plane-wave PAW DFT on slabs in VASP 6.6.1, with no zero-point terms. A learned potential proposed the structures, r²SCAN+rVV10 converged them, and any other method is a single point on those. Where 17 saddles from the same search were set against experiments, mostly for small molecules on silicon and metals, r²SCAN+rVV10's energy from the gas was off by 0.38 eV on average (70% of their mean size), and too low in 16. Against seven measured activation energies of eliminations from silanes, halodisilanes and germanes in the gas, r²SCAN+rVV10 with zero-point terms was off by 0.18 eV on average (8%), and missed our mark on the changes between like reactions (0.28 eV off, or about 100% of their mean size). On those molecules ωB97M-V (7%) and CCSD(T) (5%) met our marks. The highest step of one atom's removal didn't predict the measured activation energies of eight whole etches of Si and SiO₂, and missed our mark. Three of those, all by halogens or their atoms, had a stage for which no path to a stable product was found, and the other five were off by 0.8 eV on average (about 80%). These checks, and any counts of repeated searches, are from calculations in our DFT code, another code. The quickest 26 of 28 steps that were searched afresh in both codes had the same sort of outcome, though in one a search found only a part of the path. Their r²SCAN+rVV10 barriers and other energies differed by a mean 0.018 eV (under 2%), and by at most 0.05 eV but for two reaction energies (0.13 and 0.28 eV), whose searches probably found different products. The other 2 weren't compared. RPBE has no dispersion term, so can put a state that dispersion binds, as it does a large adsorbed molecule, far too high. The methods' agreement is therefore also counted without it."}], "members": [{"member": "HF", "note": "It's to the lowest product found. The path's own is -0.27 eV in r²SCAN+rVV10. ", "r²SCAN+rVV10": -0.43, "HSE06-D3(BJ)": -0.25, "rev-vdW-DF2": -0.3, "RPBE": 0.23}, {"member": "H₂O", "note": "It's to the lowest product found. The path's own is +0.22 eV in r²SCAN+rVV10.", "r²SCAN+rVV10": 0.1, "HSE06-D3(BJ)": 0.23, "rev-vdW-DF2": 0.21, "RPBE": 0.83}, {"member": "H₂O₂", "note": "Its own record lists a doubt. A search for the etchant's first reaction there has a record of its own.", "r²SCAN+rVV10": -4.2, "HSE06-D3(BJ)": -4.0, "rev-vdW-DF2": -3.84, "RPBE": -2.97}], "agreement": {"margin": 0.03, "all methods but RPBE": {"on_each_member's_sign": {"agree": 3, "disagree": 0}, "on_each_pair's_order": {"agree": 3, "disagree": 0}}, "all methods": {"on_each_member's_sign": {"agree": 2, "disagree": 1}, "on_each_pair's_order": {"agree": 3, "disagree": 0}}, "HSE06-D3(BJ) against r²SCAN+rVV10": {"on_each_member's_sign": {"agree": 3, "disagree": 0}, "on_each_pair's_order": {"agree": 3, "disagree": 0}, "mean_difference": 0.17, "mean_absolute_difference_as_percent_of_the_mean_size": 10.8, "mean_absolute_difference_in_changes_between_members_as_percent_of_their_mean_size": 1.6}, "rev-vdW-DF2 against r²SCAN+rVV10": {"on_each_member's_sign": {"agree": 3, "disagree": 0}, "on_each_pair's_order": {"agree": 3, "disagree": 0}, "mean_difference": 0.2, "mean_absolute_difference_as_percent_of_the_mean_size": 12.7, "mean_absolute_difference_in_changes_between_members_as_percent_of_their_mean_size": 5.8}, "RPBE against r²SCAN+rVV10": {"on_each_member's_sign": {"agree": 2, "disagree": 1}, "on_each_pair's_order": {"agree": 3, "disagree": 0}, "mean_difference": 0.873, "mean_absolute_difference_as_percent_of_the_mean_size": 55.4, "mean_absolute_difference_in_changes_between_members_as_percent_of_their_mean_size": 13.3}}}]}